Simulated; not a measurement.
{"formula": "CsHf2(PO4)3", "space_group": "R-3c", "property": "effective masses", "method": {"name": "r²SCAN without spin–orbit coupling or phonons, as the bare bands' conductivity masses, averaged over each edge's carriers at 300 K", "program": "The DFT code and BoltzTraP2 26.3.1", "known_error": "We have no test on bands as narrow as its holes', whose masses depend strongly on the functional, and whose real carriers often hop as small polarons, while in our tests the electrons' masses of 12 semiconductors were 8% off HSE06's."}, "notes": ["A carrier's mass is the harmonic mean over directions.", "The distance to the next band is the least at one k-point, among the states within 0.1 eV of the edge.", "A density-of-states mass gives the effective density of states at 300 K, and can lie under the conductivity mass where a band isn't parabolic.", "Coordinates of k are in the reciprocal axes of the conventional cell.", "The remaining notes are on the crystal's structure and ground state.", "The gap in r²SCAN is typically 20 to 30% too narrow, by our tests."], "values": {"electron_mass_mₑ": 3.0, "electron_masses_by_direction_mₑ": {"in the ab plane": 2.7, "along c": 3.5}, "electron_density_of_states_mass_mₑ": 3.7, "effective_density_of_conduction_states_at_300_K_per_cm3": 1.8e+20, "conduction_bottom_at": "near k = (0, 0, 0.61)", "distance_to_the_next_conduction_band_eV": 0.0, "hole_mass_mₑ": 7.7, "hole_masses_by_direction_mₑ": {"in the ab plane": 7.5, "along c": 8.2}, "hole_density_of_states_mass_mₑ": 6.4, "effective_density_of_valence_states_at_300_K_per_cm3": 4.1e+20, "valence_top_at": "Γ", "distance_to_the_next_valence_band_eV": 0.0}, "structure": {"cell": {"a": 8.573, "c": 24.964}, "sites": [["Cs", "6b", 0, 0, 0], ["Hf", "12c", 0, 0, 0.1532], ["P", "18e", 0.2823, 0, 0.25], ["O", "36f", 0.0261, 0.2044, 0.8963], ["O", "36f", 0.0682, 0.2177, 0.203]], "relaxed_in": "r²SCAN", "starting_structure": "a calculated one from the Materials Cloud three-dimensional crystals database, as copied in the data set Massive Atomic Diversity"}, "ground_state": {"method": "r²SCAN", "program": "dft", "energy_above_hull_meV_per_atom": 0, "magnetic_order": "none"}, "notes_on_the_results": {"notes": ["The valence band comes within 0.02 eV of its top at a point near k = (0, 0, 0.61) too."]}, "run_times": {"this_property": ["r²SCAN single point with band energies, 6 runs (36 atoms, 25 k-points): from 12 s (bands at 17 k-points) to 2.4 min (bands at 320 k-points) on 16 vCPUs (AMD EPYC), summing to 5.9 min.", "r²SCAN single point with band energies (36 atoms, 25 k-points, bands at 1 k-point): 8 s on 4 vCPUs (AMD EPYC).", "BoltzTraP2, band interpolation and Boltzmann transport (36 atoms, 21 bands, 303 irreducible k-points): 13 s on 4 vCPUs (AMD EPYC).", "Together these used 96 vCPU-minutes."]}}